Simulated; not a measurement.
{"formula": "TlCrRuO6", "space_group": "P312", "property": "altermagnetism and spin splitting", "method": {"name": "r²SCAN", "program": "dft", "known_error": "Its classing of a given order agreed with a second analysis for all 137 antiferromagnets in our tests, so it is as sure as the calculated order and structure."}, "notes": ["These values belong to the calculated collinear order, which may well not be the real one, and another order would have others.", "The values leave out spin–orbit coupling.", "The remaining notes are on the crystal's structure and ground state.", "The magnetic orders were compared without spin–orbit coupling, which is strong on Ru, and can change which is lowest.", "r²SCAN can choose the wrong magnetic order, or give one to a crystal that really has none."], "caution": "The crystal's structure or ground state is in some doubt; see the notes after the results.", "structure": {"cell": {"a": 5.065, "c": 4.73}, "sites": [["Tl", "1a", 0, 0, 0], ["Cr", "1d", "1/3", "2/3", 0.5], ["Ru", "1f", "2/3", "1/3", 0.5], ["O", "6l", 0.3653, -0.0057, 0.7214]], "relaxed_in": "r²SCAN", "starting_structure": "a calculated one from the Alexandria database"}, "values": {"is_altermagnet": false, "largest_spin_moment_within_a_sphere_μB": 1.58, "best_other_order_less_best_altermagnet_meV_per_magnetic_atom": -10}, "ground_state": {"method": "r²SCAN", "program": "dft", "energy_above_hull_meV_per_atom": 76, "magnetic_order": "antiferromagnetic", "kind_of_order_is_decided_in_this_method": false}, "notes_on_the_results": {"notes": ["In the calculated order, spins are opposed in 1/3 of the Cr–Ru pairs at 2.92 Å. The real crystal's pattern can be another.", "It isn't an altermagnet, since a translation takes one spin's atoms to the other's, which makes the two spins' bands the same at every k-point. Of the orders that were searched, the best altermagnet lies 10 meV per Cr or Ru atom higher. That compares the best order of each sort on the structure and k-points of the search's rougher runs, and so leaves out what each gains by relaxing.", "The remaining notes are on the crystal's structure and ground state.", "The magnetic order is undecided, since the states that were compared may fill their orbitals differently.", "In its magnetic order, a distortion strains the crystal by up to 0.9% and shifts atoms by up to 0.04 Å, which is averaged out in the structure that is given.", "Without a U, the gap in r²SCAN of a compound with moments on an open d shell can be several times too narrow."]}}